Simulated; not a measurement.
{"formula": "Ca3Ga3SbSi2O14", "space_group": "P321", "property": "Seebeck coefficient against doping and temperature", "of": {"carriers": "holes"}, "method": {"name": "Boltzmann equation at a constant relaxation time, on r²SCAN's bands with spin–orbit coupling", "program": "The DFT code and BoltzTraP2 26.3.1"}, "notes": ["BoltzTraP2 interpolated the bands from 42 k-points that symmetry leaves distinct, and misses further points near the edges by about 3 meV.", "Each mass is that of one parabolic band with as many holes and the same conductivity or Seebeck coefficient.", "The values without an axis are for grains of all orientations side by side.", "While one sign of carrier conducts, the coefficient depends on how the relaxation time changes with energy, and not on its length. The second set of values has scattering in proportion to the density of states, which in doped crystals missed measurements by more, nearly always falling short, and sometimes had the wrong sign.", "Doping only moves the Fermi level in the static crystal's bands, which is crude at 10²¹ per cm³. Phonon drag and polarons are left out, and whether the crystal can be so doped or so heated isn't calculated.", "The remaining notes are on the crystal's structure and ground state.", "The gap in r²SCAN is typically 20 to 30% too narrow, by our tests."], "caution": "Some of these results are doubtful; see the notes after them.", "values": {"net_doping_per_cm3": [1e+18, 1e+19, 1e+20, 1e+21], "seebeck_coefficient_microvolt_per_K": {"300 K": [802, 603, 405, 206], "600 K": [853, 655, 456, 257], "900 K": [879, 681, 482, 283]}, "seebeck_coefficient_with_scattering_by_density_of_states_microvolt_per_K": {"300 K": [780, 581, 383, 184], "600 K": [841, 642, 444, 246], "900 K": [879, 680, 482, 284]}, "seebeck_coefficient_by_axis_microvolt_per_K": {"a": {"300 K": [801, 603, 404, 205], "600 K": [851, 653, 454, 256], "900 K": [875, 677, 478, 279]}, "c": {"300 K": [803, 604, 406, 209], "600 K": [855, 657, 458, 260], "900 K": [883, 685, 487, 288]}}, "conductivity_over_relaxation_time_1e18_per_ohm_m_s": {"300 K": [0.0029, 0.029, 0.29, 2.8], "600 K": [0.0021, 0.021, 0.21, 2.0], "900 K": [0.0016, 0.016, 0.16, 1.5]}, "conductivity_over_relaxation_time_by_axis_1e18_per_ohm_m_s": {"a": {"300 K": [0.0025, 0.025, 0.25, 2.3], "600 K": [0.0017, 0.017, 0.17, 1.6], "900 K": [0.0013, 0.013, 0.13, 1.2]}, "c": {"300 K": [0.0039, 0.039, 0.39, 3.7], "600 K": [0.0028, 0.028, 0.28, 2.7], "900 K": [0.0021, 0.021, 0.21, 2.1]}}, "fermi_level_below_the_valence_band_top_eV": {"300 K": [-0.19, -0.13, -0.07, -0.01], "600 K": [-0.43, -0.31, -0.19, -0.07], "900 K": [-0.68, -0.5, -0.32, -0.14]}, "conductivity_mass_in_electron_masses": {"300 K": [9.6, 9.6, 9.6, 10], "600 K": [14, 14, 14, 14], "900 K": [18, 18, 18, 19]}, "seebeck_mass_in_electron_masses": {"300 K": [11, 11, 11, 10], "600 K": [8.1, 8.1, 8.1, 7.8], "900 K": [6.6, 6.6, 6.6, 6.4]}, "highest_power_factor_over_relaxation_time_1e10_W_per_m_K2_s": {"300 K": 12, "600 K": 13, "900 K": 12}, "doping_at_that_power_factor_per_cm3": {"300 K": 1e+21, "600 K": 1e+21, "900 K": 1e+21}, "seebeck_coefficient_at_that_power_factor_microvolt_per_K": {"300 K": 206, "600 K": 257, "900 K": 283}, "gap_of_these_bands_eV": 4.42}, "structure": {"cell": {"a": 8.099, "c": 4.994}, "sites": [["Ca", "3e", 0.4265, 0, 0], ["Ga", "3f", 0.7467, 0, 0.5], ["Sb", "1a", 0, 0, 0], ["Si", "2d", "1/3", "2/3", 0.4512], ["O", "2d", "1/3", "2/3", 0.7712], ["O", "6g", 0.0857, 0.2256, 0.7661], ["O", "6g", 0.156, 0.68, 0.3128]], "relaxed_in": "r²SCAN", "starting_structure": "a calculated one from the Materials Cloud three-dimensional crystals database, as copied in the data set Massive Atomic Diversity"}, "ground_state": {"method": "r²SCAN", "program": "dft", "energy_above_hull_meV_per_atom": 0, "magnetic_order": "none"}, "notes_on_the_results": {"notes": ["The holes are so heavy that they may hop rather than move in bands, which the calculation assumes.", "The bands have a gap of 4.42 eV, against a gap of 4.42 eV without spin–orbit coupling.", "Within 0.3 eV of their top, the valence bands have maxima at A (one valley), at L (one valley, with one spin, 0.01 eV lower), at A (one valley, with one spin, 0.02 eV lower), at A (one valley, shared by 3 bands of one spin, 0.03 eV lower) and further off at other points. Valleys with a barrier of under 15 meV between them count as one. Where the coupling parts the spins, a valley that is named for a point may lie beside it.", "The highest power factor is sought among the dopings of 10¹⁷ to 10²¹ per cm³ that give the coefficient the carriers' own sign, and leave the Fermi level within 0.5 eV of the gap. At 300, 600 and 900 K it is still rising at one of those limits."], "on_the_method": {"known_error": "In our only tests with gaps over 1 eV in r²SCAN, on three oxides and TiCoSb, whose gaps reach 2.2 eV, it fell short of all 14 measured coefficients, typically by a third."}}, "run_times": {"this_property": ["r²SCAN+SOC single point with band energies, 3 runs (23 atoms, 36 k-points): from 24 s (bands at 3 k-points) to 93 s (bands at 52 k-points) on 16 vCPUs (AMD EPYC), summing to 2.8 min.", "BoltzTraP2, band interpolation and Boltzmann transport (23 atoms, 34 bands, 42 irreducible k-points): 12 s on 4 vCPUs (AMD EPYC).", "BoltzTraP2, band interpolation and search for valleys (23 atoms, 34 bands, 42 irreducible k-points): 3 s on 4 vCPUs (AMD EPYC).", "Together these used 46 vCPU-minutes."]}}